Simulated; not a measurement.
{"fragment": "Mo(PF3)6", "formula": "MoP6F18", "covered_by": "NH*, 12 in the cell, or 6.8 a nm²", "face": "Mo(110)", "about": "Part of a network of reactions for the thermal atomic layer deposition of Mo on itself. The slab was cut from the crystal at rev-vdW-DF2's lattice (a = 3.149 Å), and is 6.7 Å thick, with its lowest 50% of atoms held. In rev-vdW-DF2's tests of this slab with Cl, CO and an adatom, a finer k-mesh than the energies' moved an energy of adsorption by up to 0.03 eV (1.5%), a wider cell (where the site was the same) by 0.02 eV (0.8%), and more held layers by 0.02 eV (0.9%), where the percentages are of those energies' mean size. ", "method": "Plane-wave PAW DFT in our DFT code. rev-vdW-DF2 made the structures and vibrations, from starts that learned potentials proposed, and r²SCAN+rVV10, optB88-vdW and RPBE are single points on those structures. optB88-vdW is close kin to rev-vdW-DF2, so their agreement shows little. RPBE has no dispersion, so it binds large fragments too weakly, to the slab and to each other. A star marks what is adsorbed. Energies are electronic, with no zero-point energy unless they say so. PET-MAD ran with D3 dispersion. The slab is Mo100, with its lowest 50 atoms held, in a cell of 1.75 nm² by 30 Å, with a dipole correction. Its k-mesh is 2×2 shifted for structures and 3×3 for energies, which are extrapolated from a Gaussian smearing of 0.2 eV. Each energy had a search for lower electronic states. rev-vdW-DF2's also tested for a magnet, and the other methods have spin only where it found one. In a bond or a structure the slab's atoms are marked (s) and the layer's (l), and z is from the slab's highest atom under the layer alone. Atoms count as bonded within 1.22 times the sum of their covalent radii plus 0.1 Å, and hollows of different stacking aren't told apart. Wavenumbers are with the slab held still, so by the reduced mass the stretch of a bond to one of its atoms is too low, by up to about half where that atom is much the lighter. The layer is held still too, so the stretch of a heavy atom's bond to one of its light atoms can be several times too low. The layer's copies are spectators, and whatever the equation names is added to them. Every structure has that same count, which stay whole on the slab but are arranged anew, and its energy is taken against the layer alone, as its own search arranged it, which needn't be the lowest way. What is added can squeeze the spectators into the rest of a small cell, which can cost more than on a wide face at this coverage. Only a metal atom that is added, bare or in a complex, may bond to spectators, and not if one of its ligands is their like. Any other bond to one counts as another species, and so as another step. Whether such a layer would form, or last at a process's temperature, isn't tested here.", "the_layer_alone_in_rev-vdW-DF2": {"copies_by_their_bonds": {"N to 3 Mo": 11, "N to 4 Mo": 1}}, "known_errors": ["Against 9 binding energies of H, O and small molecules on Ru, Rh and Ir, derived from measurements, the mean absolute error was 0.33 eV (29% of the mean size) in rev-vdW-DF2, 0.49 (43%) in r²SCAN+rVV10, 0.33 (29%) in optB88-vdW and 0.29 (25%) in RPBE. In rev-vdW-DF2, all of them were too strong. RPBE's error is mostly that of NH₃ and two alkanes, which it binds too weakly or not at all. In rev-vdW-DF2, 7 differences between them of over 0.2 eV (0.61 on average) were 25% off, and 100% had the right sign. So rev-vdW-DF2 missed our pass mark (0.2 eV and 25%, with differences under 50% off and 85% right in sign). Trends between faces are barely tested. No measured case had a halogen, a precursor or a large ligand, or was on Mo or a compound.", "In all 26 whole reactions that were checked against tabulated enthalpies (of metal halides, carbonyls and RuO₄), all four methods put the way from the gaseous precursor to the film too far uphill, by a mean 1.6 to 1.9 eV a molecule (47% to 57% of the mean size). Their spread doesn't show this error, and how it's shared among the steps is unknown.", "That check is of clean faces. Among spectators only two values were checked, water's binding among O on Ru and CO's barrier to burning among O on Rh (with 0.44 of a layer, against the measured 0.5), and the mean absolute error was 0.18 eV (20% of the mean size) in rev-vdW-DF2, 0.33 (37%) in r²SCAN+rVV10, 0.18 (21%) in optB88-vdW and 0.27 (30%) in RPBE. These are too few for a pass.", "A lower arrangement may exist. A fragment that is no step's reactant has seldom had such a start.", "Of 161 random states and tops on covered faces, a search twice as long from another seed found one lower by over 0.1 eV for 29 (18%), by 1.12 eV at most, and only a higher one for 25. It found one for 1 of the 2 that had none.", "In 14 random cases with no spin in the narrower cells, VASP's r²SCAN+rVV10 gave the saddles' heights over their two ends within 0.008 eV of this program's on average (1.0% of their mean size), and 0.04 eV at worst."], "search": "The learned potential PET-MAD relaxed 56 starts, and then 32 changes to the lowest. The starts brought the free molecule down onto the layer or into a hole in it, or took its poses from the clean face, so a lower form may lie behind a barrier. Another learned potential relaxed the lowest again. DFT relaxed 5 of the proposed structures.", "reaction": "Mo(PF3)6(g) → Mo(PF3)6*", "its_energy_eV": {"covered": {"rev-vdW-DF2": -0.51, "r²SCAN+rVV10": -0.72, "optB88-vdW": -0.75, "RPBE": 0.32, "range": "1.07 eV, 186% of their mean size (0.24 eV without RPBE)", "signs": "differ, but only by RPBE's"}, "clean": {"rev-vdW-DF2": -0.44, "r²SCAN+rVV10": -0.66, "optB88-vdW": -0.65, "RPBE": 0.37}}, "rise_from_the_clean_face_eV": {"rev-vdW-DF2": -0.07, "r²SCAN+rVV10": -0.06, "optB88-vdW": -0.1, "RPBE": -0.06, "range": "0.04 eV, of values near zero (0.04 eV without RPBE)", "signs": "agree"}, "in_rev-vdW-DF2": {"bonded": "it lies clear of the slab", "bonded_on_the_clean_face": "no bond to the slab", "bonds_to_the_slab_Å": "none, and the nearest contact is 3.54 Å", "own_bonds_Å": {"Mo1–P3": 2.36, "F2–P3": 1.58, "P3–F4": 1.58, "P3–F5": 1.58, "Mo1–P7": 2.37, "F6–P7": 1.58, "P7–F8": 1.57, "P7–F9": 1.58, "Mo1–P11": 2.36, "F10–P11": 1.58, "P11–F12": 1.57, "P11–F13": 1.58, "Mo1–P15": 2.38, "F14–P15": 1.57, "P15–F16": 1.58, "P15–F17": 1.58, "Mo1–P19": 2.36, "F18–P19": 1.57, "P19–F20": 1.58, "P19–F21": 1.58, "Mo1–P23": 2.38, "F22–P23": 1.58, "P23–F24": 1.58, "P23–F25": 1.58}, "bader_charge_e": -0.09, "bader_charges_e": {"Mo1": 0.62, "F2": -0.79, "P3": 2.26, "F4": -0.79, "F5": -0.79, "F6": -0.8, "P7": 2.25, "F8": -0.8, "F9": -0.79, "F10": -0.79, "P11": 2.26, "F12": -0.79, "F13": -0.79, "F14": -0.81, "P15": 2.26, "F16": -0.79, "F17": -0.8, "F18": -0.79, "P19": 2.26, "F20": -0.79, "F21": -0.79, "F22": -0.8, "P23": 2.26, "F24": -0.79, "F25": -0.8}, "work_function_eV": {"the_layer_alone": 3.3, "with_it": 3.35}, "wavenumbers_cm-1": "6 11 17 18 19 21 24 28 28 34 37 40 56 59 61 73 81 82 86 88 90 167 169 169 192 192 195 197 198 199 203 203 206 210 213 215 313 316 317 339 342 346 355 357 359 360 361 364 403 404 405 467 469 477 480 481 507 788 789 790 799 804 807 812 816 821 822 824 836 843 848 851 854 863 907", "to_the_nearest_spectators_Å": ["F6–H(l) 2.38", "F22–H(l) 2.49", "F14–H(l) 2.59"], "structure_Å": "Mo1 0.00 0.00 6.13; F2 -3.28 0.08 7.16; P3 -1.88 -0.57 7.44; F4 -2.35 -2.08 7.52; F5 -1.82 -0.29 9.00; F6 2.87 -0.50 4.28; P7 1.99 0.61 4.98; F8 1.99 1.66 3.81; F9 3.14 1.26 5.85; F10 2.51 -2.10 7.09; P11 1.39 -1.14 7.66; F12 2.28 -0.35 8.69; F13 0.74 -2.16 8.68; F14 -0.84 2.01 3.45; P15 -1.43 1.13 4.60; F16 -2.42 2.21 5.20; F17 -2.50 0.33 3.77; F18 1.22 2.29 8.41; P19 0.16 2.06 7.27; F20 -1.11 2.61 8.05; F21 0.47 3.36 6.43; F22 -1.60 -2.40 4.24; P23 -0.24 -2.06 4.98; F24 -0.13 -3.40 5.82; F25 0.74 -2.48 3.82; H(l) 1.83 -1.06 2.21; H(l) -2.82 -1.66 2.21; H(l) 0.87 3.52 2.21"}, "run_times": ["a search for a fragment's layers with the learned potential PET-MAD (158 atoms): 1,638 s on 16 vCPUs (AMD EPYC).", "anneals by molecular dynamics, and relaxations with a learned potential, and not DFT (124 atoms): 31 s on one shared H100.", "relaxations with a learned potential, and not DFT, 2 runs (124 to 149 atoms): 2 to 4 s each on one shared H100.", "rev-vdW-DF2 relaxation of a slab in our DFT code, 9 runs (124 to 149 atoms): 150 to 2,573 s each on 16 vCPUs (AMD EPYC, Intel Xeon).", "rev-vdW-DF2 single point on a slab in our DFT code, with a search for lower electronic states, 2 runs (124 atoms): 298 to 386 s each on 16 vCPUs (AMD EPYC, Intel Xeon).", "a search for a fragment's poses with the learned potential PET-MAD (125 atoms): 867 s on 16 vCPUs (AMD EPYC).", "a search for a fragment's poses among spectators with the learned potential PET-MAD (149 atoms): 464 s on 16 vCPUs (AMD EPYC).", "a run of our DFT code that needed more memory, 2 runs (124 to 149 atoms): 202 to 355 s each on 16 vCPUs (AMD EPYC, Intel Xeon).", "rev-vdW-DF2 single point on a slab in our DFT code, with a search for lower electronic states, 2 runs (124 to 149 atoms): 316 to 729 s each on 32 vCPUs (AMD EPYC, Intel Xeon).", "r²SCAN+rVV10 single point on a slab in our DFT code, with a search for lower electronic states, 2 runs (124 to 149 atoms): 385 to 667 s each on 16 vCPUs (AMD EPYC, Intel Xeon).", "optB88-vdW single point on a slab in our DFT code, with a search for lower electronic states, 2 runs (124 to 149 atoms): 420 to 621 s each on 16 vCPUs (Intel Xeon).", "RPBE single point on a slab in our DFT code, with a search for lower electronic states, 2 runs (124 to 149 atoms): 121 to 380 s each on 16 vCPUs (AMD EPYC, Intel Xeon).", "rev-vdW-DF2 force constants of an adsorbate by finite differences in our DFT code, 5 runs (149 atoms): 1,545 to 3,621 s each on 16 vCPUs (AMD EPYC, Intel Xeon)."]}